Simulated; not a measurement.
{"formula": "Cu2O", "space_group": "Pn-3m", "property": "point defect", "of": {"defect": "Cd on Cu's site"}, "method": {"name": "r²SCAN supercell at one k-point, searched from several starting structures in PBEsol, corrected for its size, and set against HSE06's band edges, with the energies of the states that are stable or nearly so from a larger supercell of 120 atoms", "program": "VASP 6.6.1, with our DFT code for the band edges and the permittivity, and pydefect 0.10.1 for the correction", "known_error": "Twenty donors' levels were 0.15 eV from measured ones on average, but the seven deeper than 0.1 eV were 0.4 off and the worst 1.4; formation energies were 0.5 eV off for Schottky and Frenkel pairs, nearly all in halides, and a like calculation of neutral oxygen vacancies was 0.8 eV off; those tests had no larger supercell."}, "notes": ["Charges from +1 to −1 were calculated, in a supercell of 54 atoms whose images lie 9.5 Å apart. There, at one mean-value k-point, away from Γ, VASP relaxed eight defect structures with PBEsol, and then, with r²SCAN, the best at each charge that the defect held. A relaxation stops, often at its first step in the second functional, once it is predicted to gain under 4 meV more in the first or 8 meV in the second, and that gain is counted. One that runs out of steps may have up to 50 meV left. The size correction (after Kumagai and Oba) uses a static permittivity of 9.2.", "O₂ is taken as no richer than at 1000 K and 1 bar, and all else is at 0 K.", "The remaining notes are on the crystal's structure and ground state.", "r²SCAN binds monovalent Cu in oxides too weakly against divalent Cu and the metal, by about 0.1 eV for each Cu atom in our test against measurement. So it makes Cu₂O unstable against CuO and Cu, though the real one is stable.", "r²SCAN puts Cu's and Ag's filled d levels too high, so such a compound's gap is typically 0.8 to 1.5 eV too narrow, and can close."], "caution": "Some of these results are doubtful; see the notes after them.", "values": {"host_band_gap_eV": 2.03, "stable_charges": [1, 0, -1], "transition_levels": [{"charges": "+1/0", "above_valence_band_eV": 1.28, "below_conduction_band_eV": 0.75}, {"charges": "0/-1", "above_valence_band_eV": 1.77, "below_conduction_band_eV": 0.26}], "formation_energy_with_fermi_level_at_valence_band_top_eV": {"+1": 0.41, "0": 1.69, "-1": 3.46}, "formation_energy_with_fermi_level_in_mid_gap_eV": 1.43, "growth_for_these_energies": {"favours_the_defect": "most", "chemical_potentials_from_elements_at_0_K_eV": {"Cd": -0.97, "Cu": 0.0}, "in_equilibrium_with": ["the phases into which the crystal would decompose, in its place", "elemental Cu", "solid CdO from the Materials Project"]}, "unpaired_electrons": {"+1": 0, "0": 1, "-1": 0}, "capture_of_a_carrier": {"charge_before": 0, "captures": "hole", "zero_phonon_line_eV": 1.28, "relaxation_energy_eV": 0.15, "mean_phonon_energy_meV": 32, "huang_rhys_factor": null, "classical_barrier_to_nonradiative_capture_eV": 2.11, "emission_peak_if_radiative_eV": 1.13, "emission_width_at_300_K_eV": 0.22}}, "structure": {"origin_choice": 2, "cell": {"a": 4.246}, "sites": [["Cu", "4b", 0, 0, 0], ["O", "2a", 0.25, 0.25, 0.25]], "relaxed_in": "r²SCAN", "starting_structure": "a measured one from the Crystallography Open Database"}, "ground_state": {"method": "r²SCAN", "program": "our DFT code", "energy_above_hull_meV_per_atom": 27, "magnetic_order": "none"}, "notes_on_the_results": {"notes": ["Aligned by the mean electrostatic potential, HSE06's valence-band top lies 0.85 eV below r²SCAN's, and its conduction-band bottom 0.39 eV above r²SCAN's, whose gap is 0.79 eV with the supercell's settings. Unless it is said below, a deep level stays put while those edges move, so its depth changes by that edge's shift.", "With r²SCAN, VASP also relaxed the states that are stable or nearly so in a larger supercell, of 120 atoms whose images lie 12.7 Å apart, and corrected them likewise. That changed their energies by +0.05 eV at +1, +0.04 eV at 0 and −0.03 eV at −1. The results include those changes, while the structures, the relaxation that follows a capture and any other state's energy are the first cell's. Counting from the valence-band top, the first cell alone gave (+1/0) at 1.29 eV; (0/−1) at 1.84 eV.", "At a charge of +1, it has 2 O at 2.13 Å, where Cu had 2 O at 1.84 Å. At a charge of 0, with one unpaired electron and 37% of the atoms' spin on one Cd and two Cu, it has 2 O at 2.23 Å and 1 Cu at 2.70 Å, where Cu had 2 O at 1.84 Å, and lies 0.5 Å off the site. At a charge of −1, it has 2 O at 2.30 Å and 2 Cu at 2.72 to 2.76 Å, where Cu had 2 O at 1.84 Å, and lies 0.6 Å off the site.", "These energies put the crystal 27 meV per atom above its competing phases of other formulas, which is within the functional's error, so it is taken as level with them, which narrows the chemical potentials' range or fixes them.", "At a charge of 0 the defect can capture a hole from the valence-band top, which frees 1.28 eV. The atoms then move, by 8.8 amu^½ Å in mass-weighted distance, and give 0.15 eV to phonons, so the emission peaks at 1.13 eV. By the forces that set off that motion, the phonons' mean energy is 32 meV, and so the Huang–Rhys factor is 4.7. That makes the band 0.16 eV wide at half its height in the cold, and 0.22 eV at 300 K. The two states' parabolas cross 2.1 eV up, which is the classical barrier to capture without light. Any error in HSE06's gap passes into these energies. Stiff modes rule the phonons' mean energy, and far softer ones the atoms' motion, so that Huang–Rhys factor can't be trusted. In our tests in GaN, this method's emission peaks were 0.15 to 0.9 eV too low.", "These further numbers aren't settled. At a charge of 0 the search for a trapped electron found one that is bound by 0.59 eV, but only 15% of it lies on its leading atom. The distortion that traps the electron costs 0.11 eV, so that its light would peak at 1.33 eV.", "The level (0/−1) lies inside r²SCAN's own conduction band, and would leave the gap if it moved with that edge to HSE06's. Only the nearest neighbours are listed, so longer bonds may be left out."]}, "run_times": {"this_property": ["Our DFT code, r²SCAN single point (6 atoms, 108 k-points): 4 s on 4 vCPUs (AMD EPYC).", "Our DFT code, HSE06 single point (6 atoms, 256 k-points): 11 s on 16 vCPUs (AMD EPYC).", "Our DFT code, r²SCAN single point with band energies (6 atoms, 256 k-points, bands at 4 k-points): 6 s on 4 vCPUs (AMD EPYC).", "Our DFT code, r²SCAN DFPT Γ-point phonons, permittivity and Born charges with their ground state (6 atoms, 500 k-points, 500-point k-mesh for the density and further k-points of its own for the field's response): 13 s on 16 vCPUs (AMD EPYC).", "pydefect, finite-size charge corrections, 15 runs: 2 s each on 4 vCPUs (Intel Xeon), summing to 30 s.", "Its runs, timed or not, include those on the perfect crystal, and any on an element, but not those behind its hull of competing phases."]}}